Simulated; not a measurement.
{"material": "amorphous SiO₂/largely crystalline HfO₂ with an oxide layer of Tm", "family": "dipole layers between amorphous silica and largely crystalline hafnia", "design": {"dopant": "Tm", "codopant": null, "share": 50}, "added_cations_1e14_per_cm2": {"Tm": 7.26}, "method": "Learned potentials made this structure. NEP89 quenched the two films, and PET-MAD relaxed them, and then, with every mass set to 25 u, melted the middle of the stack at 5000 K, held it at 3200 K for 4.5 ps, cooled it to 1400 K in 9 ps and then to 100 K, and relaxed it. r²SCAN in our DFT code at 500 eV (PAW, Γ point, dipole correction) then relaxed it for up to 12 steps, towards 0.12 eV/Å. Atoms tagged 0 stayed where the potentials put them, and those tagged 2 moved as one body. The undoped stacks' and crystalline oxides' values were calculated beforehand in our DFT code, with the same PAW files. A threshold shift is the vacuum step of a blank, which is the same stack with a layer of HfO₂, less this stack's. The learned potential is poor for open 4f shells, so it melted Lu in place of Tm, and only the DFT relaxation tells the two apart. There Tm is trivalent, with its 4f electrons held in the core, so their levels are left out of the gap.", "check_against_measurements": "This method missed its check: for six elements, differences between mean shifts were 0.32 V off, where 0.25 was allowed and predicting no change gives 0.44. That supports a large change's direction, and not its size. The other quantities are unchecked. No measured shift was compared for Tm.", "limits": "There is no silicon channel, gate metal or fixed charge, and the layer was put at the interface by hand. The potentials have no explicit long-range electrostatics. PET-MAD's energies favour large dipoles more than r²SCAN's do, so it probably exaggerates differences between layers. The slab's free faces can set its gap. The melt's height is fixed by an assumed volume for each oxide, which the added thickness mostly repeats.", "note": "This is one small glass. Its step scatters from glass to glass by 0.6 to 1.2 V, depending on the layer, so only the mean of many is a prediction. A state's shares are as our DFT code divides it among the atoms, and another division would give other shares.", "caution": "Some of these results are doubtful; see the notes after them.", "zero_of_the_shifts": "The blank only adds HfO₂ to HfO₂, which should shift nothing, yet its vacuum step lies 0.26 ± 0.05 V from that of the stack with no layer, for an unknown cause. So the zero of these shifts is unsure by about that much, and those from the blank were mostly more negative than the measured ones.", "threshold_shift_of_all_cells_V": {"mean": -0.266, "standard_error": 0.083, "cells": 126, "mean_from_the_stack_with_no_layer": -0.01}, "r2SCAN": {"vacuum_step_hafnia_less_silica_eV": -1.067, "slab_gap_eV": 3.449, "highest_filled_state_shares": {"Si": 0.0, "O": 0.94, "Hf": 0.06, "Tm": 0.0}, "lowest_empty_state_shares": {"Si": 0.0, "O": 0.41, "Hf": 0.59, "Tm": 0.0}, "threshold_shift_V": -0.093, "largest_force_left_eV_per_angstrom": 0.101, "dopants": {"Tm": {"effective_coordination_number": 5.19, "oxygen_bond_angstrom": 2.192, "share_of_its_oxygens_on_Si": 0.55, "share_of_its_oxygens_on_Hf": 0.48}}, "Si_O_Si_bridges": 40, "oxygens_on_one_Si": 16, "O_O_bonds": 0}, "structure_from_the_learned_potentials": {"cell_angstrom": [10.5, 10.5, 30.0], "elements": "Si Si O O Si O Si O Si Si O O O O O O Si O O Si O O Si O O O O O Si O O O O Si O O Si Si O O Si O Si Si O O Si Si O O O O O O Si O O O O O O O Si O O Si O Si Si O O Si O O O O O O Hf O Hf O O O Hf O O O O O O O Hf O O Hf O O O Hf O Hf Hf Hf Hf O Hf O Hf Hf O Hf O O O O O Hf O O Hf Hf O O Hf Hf O O O O O O O O O Hf Hf O O O Hf O Hf Hf O O Tm Tm Tm O O Tm Tm O O Tm O O Tm O O O O Tm", "tags": "01010000111000011101111001001111111001100001110001010110001110011110111022211112211121111122122211112122122121122121211221212111121112221121111211111111111111111111", "positions_angstrom": [[4.026, 0.804, 6.468], [7.47, 4.566, 11.498], [7.85, 9.579, 5.622], [7.544, 5.986, 10.681], [6.425, 9.243, 6.38], [7.815, 1.216, 8.836], [9.622, 6.257, 6.298], [5.628, 2.714, 9.116], [4.769, 8.465, 10.753], [2.716, 2.595, 11.191], [10.412, 4.602, 15.248], [0.784, 2.546, 5.778], [5.471, 4.987, 5.829], [0.204, 5.222, 5.597], [9.85, 6.064, 7.916], [5.95, 7.835, 9.835], [6.982, 2.167, 9.837], [1.838, 9.496, 9.446], [6.724, 6.075, 7.89], [6.449, 6.341, 9.489], [10.493, 4.439, 10.063], [3.39, 3.801, 10.378], [1.068, 4.736, 16.331], [9.876, 7.841, 5.951], [8.093, 5.905, 5.788], [4.395, 10.009, 10.857], [2.8, 4.302, 5.717], [1.184, 4.244, 7.79], [6.57, 8.684, 13.301], [6.433, 1.496, 11.206], [1.361, 6.651, 9.256], [2.165, 1.597, 10.014], [6.143, 3.877, 12.278], [4.627, 3.99, 9.384], [5.367, 5.26, 9.994], [3.598, 0.368, 8.002], [8.024, 10.09, 8.746], [1.909, 7.962, 10.067], [5.252, 8.275, 12.377], [4.524, 2.376, 6.312], [1.084, 0.961, 6.081], [5.212, 10.276, 5.996], [9.383, 9.387, 6.192], [8.72, 10.27, 11.69], [8.663, 4.602, 12.606], [0.62, 1.131, 14.792], [1.238, 4.073, 6.178], [2.177, 0.593, 8.791], [4.113, 4.438, 7.969], [5.697, 1.469, 13.725], [6.049, 7.687, 5.982], [3.469, 7.592, 10.389], [2.629, 0.649, 5.6], [8.358, 9.591, 10.237], [5.64, 2.313, 12.369], [6.734, 9.429, 7.982], [9.28, 9.691, 7.797], [1.032, 0.646, 7.668], [7.871, 3.452, 10.34], [1.538, 2.901, 12.178], [1.214, 7.897, 11.572], [10.432, 10.447, 5.499], [4.257, 4.004, 6.412], [9.114, 1.304, 11.571], [4.013, 1.995, 12.042], [0.641, 8.602, 12.895], [1.896, 9.582, 13.504], [0.467, 5.274, 8.81], [1.838, 0.097, 14.868], [7.34, 7.408, 13.874], [9.937, 9.532, 12.438], [6.55, 6.152, 6.295], [5.552, 9.765, 23.689], [8.017, 8.346, 22.346], [3.002, 9.889, 23.802], [9.317, 9.921, 19.893], [6.445, 2.932, 19.439], [0.285, 1.106, 21.817], [5.177, 4.736, 19.672], [0.025, 9.917, 23.845], [9.853, 1.342, 23.492], [4.065, 10.084, 19.764], [0.267, 8.223, 21.799], [8.243, 6.568, 16.238], [9.62, 4.68, 23.359], [8.545, 2.524, 16.016], [1.399, 10.073, 20.07], [4.214, 6.585, 19.746], [3.772, 8.471, 17.928], [0.324, 4.752, 21.756], [3.113, 6.546, 23.73], [8.041, 4.494, 22.175], [5.224, 1.272, 19.569], [0.617, 3.005, 23.639], [8.486, 6.372, 23.82], [6.773, 9.95, 22.119], [3.668, 1.271, 17.789], [1.618, 9.704, 16.206], [5.814, 2.948, 16.281], [2.502, 2.928, 18.356], [5.581, 1.29, 21.883], [5.176, 8.313, 19.53], [4.256, 8.229, 23.24], [1.946, 3.001, 22.113], [7.959, 9.929, 18.339], [2.769, 8.256, 21.826], [1.658, 9.952, 22.196], [5.755, 9.39, 14.592], [4.308, 1.042, 23.493], [10.326, 1.243, 19.773], [3.966, 2.877, 19.878], [9.679, 8.021, 23.397], [0.426, 6.432, 23.701], [6.231, 5.062, 17.864], [2.847, 4.794, 21.886], [9.35, 2.855, 20.344], [5.834, 1.733, 24.501], [7.396, 3.042, 17.618], [6.65, 10.088, 20.046], [8.704, 2.952, 24.201], [6.982, 6.321, 22.303], [10.23, 4.491, 19.748], [8.092, 0.862, 22.771], [6.35, 0.72, 17.738], [4.376, 4.93, 23.394], [7.891, 6.346, 18.412], [3.598, 4.678, 18.212], [5.464, 8.315, 21.593], [6.73, 6.461, 20.119], [3.533, 3.006, 23.564], [1.363, 2.907, 20.057], [5.476, 4.86, 21.716], [1.159, 8.382, 18.205], [5.605, 6.758, 23.677], [2.786, 1.138, 21.972], [1.74, 6.456, 22.132], [2.519, 10.016, 18.324], [9.326, 6.352, 19.952], [6.065, 4.285, 24.181], [1.352, 6.488, 20.027], [9.923, 1.263, 16.405], [1.356, 6.336, 16.521], [10.433, 8.105, 19.748], [6.894, 2.799, 23.261], [4.719, 6.434, 15.662], [9.062, 9.969, 16.455], [9.08, 5.968, 14.336], [2.61, 6.686, 18.301], [4.185, 10.348, 12.946], [3.344, 0.678, 14.832], [0.964, 1.318, 17.961], [4.479, 4.563, 16.259], [10.069, 3.159, 11.609], [6.583, 8.243, 17.985], [8.706, 4.492, 18.282], [10.494, 8.167, 16.378], [0.061, 7.646, 14.106], [9.108, 8.074, 18.171], [5.254, 0.995, 15.851], [8.821, 1.369, 18.295], [7.424, 9.834, 12.598], [0.808, 4.254, 17.945], [2.404, 3.77, 16.155], [6.299, 7.601, 15.88]]}, "structure_after_r2SCAN": {"cell_angstrom": [10.5, 10.5, 30.0], "elements": "Si Si O O Si O Si O Si Si O O O O O O Si O O Si O O Si O O O O O Si O O O O Si O O Si Si O O Si O Si Si O O Si Si O O O O O O Si O O O O O O O Si O O Si O Si Si O O Si O O O O O O Hf O Hf O O O Hf O O O O O O O Hf O O Hf O O O Hf O Hf Hf Hf Hf O Hf O Hf Hf O Hf O O O O O Hf O O Hf Hf O O Hf Hf O O O O O O O O O Hf Hf O O O Hf O Hf Hf O O Tm Tm Tm O O Tm Tm O O Tm O O Tm O O O O Tm", "tags": "01010000111000011101111001001111111001100001110001010110001110011110111022211112211121111122122211112122122121122121211221212111121112221121111211111111111111111111", "positions_angstrom": [[4.026, 0.804, 6.468], [7.483, 4.546, 11.45], [7.85, 9.579, 5.622], [7.588, 5.97, 10.653], [6.425, 9.243, 6.38], [7.815, 1.216, 8.836], [9.622, 6.257, 6.298], [5.628, 2.714, 9.116], [4.81, 8.458, 10.665], [2.752, 2.595, 11.18], [10.516, 4.479, 15.058], [0.784, 2.546, 5.778], [5.471, 4.987, 5.829], [0.204, 5.222, 5.597], [9.85, 6.064, 7.916], [6.009, 7.83, 9.787], [6.983, 2.164, 9.82], [1.847, 9.489, 9.43], [6.724, 6.075, 7.89], [6.482, 6.329, 9.479], [10.508, 4.47, 10.088], [3.408, 3.809, 10.372], [1.174, 4.599, 16.146], [9.876, 7.841, 5.951], [8.093, 5.905, 5.788], [4.43, 9.995, 10.761], [2.8, 4.302, 5.717], [1.184, 4.244, 7.79], [6.649, 8.628, 13.222], [6.468, 1.464, 11.182], [1.406, 6.633, 9.173], [2.165, 1.596, 10.019], [6.159, 3.854, 12.232], [4.642, 3.998, 9.379], [5.396, 5.258, 9.997], [3.598, 0.368, 8.002], [8.024, 10.09, 8.746], [1.951, 7.933, 9.992], [5.331, 8.277, 12.279], [4.524, 2.376, 6.312], [1.084, 0.961, 6.081], [5.212, 10.276, 5.996], [9.383, 9.387, 6.192], [8.785, 10.233, 11.656], [8.664, 4.55, 12.563], [0.716, 1.03, 14.656], [1.238, 4.073, 6.178], [2.177, 0.593, 8.791], [4.113, 4.438, 7.969], [5.744, 1.429, 13.672], [6.049, 7.687, 5.982], [3.521, 7.581, 10.287], [2.629, 0.649, 5.6], [8.356, 9.565, 10.222], [5.675, 2.287, 12.332], [6.734, 9.429, 7.982], [9.28, 9.691, 7.797], [1.032, 0.646, 7.668], [7.892, 3.436, 10.304], [1.595, 2.932, 12.179], [1.274, 7.784, 11.491], [10.432, 10.447, 5.499], [4.257, 4.004, 6.412], [9.166, 1.265, 11.545], [4.055, 1.976, 12.001], [0.72, 8.532, 12.787], [1.978, 9.5, 13.374], [0.467, 5.274, 8.81], [1.927, -0.01, 14.741], [7.411, 7.328, 13.748], [10.033, 9.477, 12.322], [6.55, 6.152, 6.295], [5.702, 9.621, 23.51], [8.167, 8.202, 22.168], [3.152, 9.745, 23.624], [9.465, 9.798, 19.736], [6.571, 2.816, 19.262], [0.445, 0.978, 21.646], [5.308, 4.605, 19.485], [0.175, 9.773, 23.666], [10.003, 1.198, 23.314], [4.195, 9.96, 19.591], [0.422, 8.073, 21.631], [8.382, 6.492, 16.101], [9.77, 4.536, 23.181], [8.656, 2.402, 15.854], [1.538, 9.934, 19.905], [4.35, 6.456, 19.557], [3.918, 8.351, 17.739], [0.476, 4.62, 21.589], [3.263, 6.402, 23.551], [8.191, 4.35, 21.997], [5.364, 1.147, 19.418], [0.767, 2.861, 23.46], [8.636, 6.228, 23.641], [6.923, 9.806, 21.94], [3.805, 1.135, 17.609], [1.71, 9.576, 16.057], [5.931, 2.815, 16.164], [2.636, 2.793, 18.168], [5.731, 1.146, 21.705], [5.304, 8.19, 19.366], [4.406, 8.084, 23.062], [2.096, 2.857, 21.934], [8.102, 9.808, 18.2], [2.919, 8.111, 21.648], [1.808, 9.808, 22.017], [5.84, 9.3, 14.53], [4.458, 0.898, 23.314], [10.47, 1.126, 19.61], [4.094, 2.746, 19.701], [9.828, 7.877, 23.218], [0.576, 6.288, 23.522], [6.364, 4.975, 17.671], [2.997, 4.65, 21.707], [9.503, 2.733, 20.196], [5.984, 1.588, 24.322], [7.532, 2.93, 17.456], [6.784, 9.948, 19.884], [8.854, 2.808, 24.022], [7.132, 6.176, 22.124], [10.374, 4.368, 19.585], [8.242, 0.718, 22.593], [6.494, 0.589, 17.61], [4.526, 4.785, 23.216], [8.034, 6.219, 18.268], [3.741, 4.538, 18.017], [5.604, 8.18, 21.418], [6.863, 6.321, 19.957], [3.683, 2.862, 23.385], [1.508, 2.785, 19.873], [5.621, 4.709, 21.534], [1.302, 8.244, 18.048], [5.755, 6.614, 23.498], [2.936, 0.994, 21.793], [1.89, 6.312, 21.953], [2.65, 9.884, 18.159], [9.459, 6.224, 19.816], [6.215, 4.141, 24.002], [1.486, 6.336, 19.842], [10.027, 1.145, 16.264], [1.457, 6.198, 16.348], [10.576, 7.97, 19.592], [7.044, 2.655, 23.083], [4.817, 6.306, 15.442], [9.182, 9.849, 16.32], [9.179, 5.901, 14.206], [2.75, 6.552, 18.108], [4.284, 10.303, 12.853], [3.425, 0.568, 14.728], [1.101, 1.174, 17.796], [4.587, 4.423, 16.04], [10.107, 3.128, 11.614], [6.724, 8.118, 17.854], [8.845, 4.371, 18.132], [10.595, 8.045, 16.245], [0.141, 7.583, 13.996], [9.242, 7.947, 18.038], [5.336, 0.852, 15.781], [8.948, 1.261, 18.15], [7.52, 9.814, 12.609], [0.928, 4.105, 17.757], [2.51, 3.635, 15.965], [6.385, 7.476, 15.771]]}, "notes_on_the_results": {"known_limit": "Where our DFT code holds a lanthanide's 4f shell in the core, it uses pslibrary's PAW files with an added f projector. That projector was set by agreement with VASP, so a repeat in VASP isn't wholly independent. "}, "run_times": ["melt and quench of 2 cells with the learned potential PET-MAD, 64 runs (164 atoms): 2,026 to 4,630 s each on 4 vCPUs (AMD EPYC, Intel Xeon).", "r²SCAN relaxation in our DFT code, 127 runs (164 atoms): 117 to 1,345 s each on 16 vCPUs (AMD EPYC, Intel Xeon).", "HSE06 single point in our DFT code, 4 runs (164 atoms): 503 to 930 s each on 16 vCPUs (AMD EPYC, Intel Xeon)."]}